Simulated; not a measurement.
{"formula": "BaMnS2", "space_group": "P4/nmm", "property": "refractive index and optical absorption", "method": {"name": "r²SCAN+rVV10 by independent particles, moved to HSE06's gap, without excitons, local fields, phonons or spin–orbit coupling", "program": "dft", "known_error": "We have no test on magnets, and in our tests on 54 other crystals with direct gaps over 1.2 eV, it missed the refractive index measured below the gap by 3% on average."}, "notes": ["In a magnet one shift for all transitions is crude, and those within an ion's own shell, which colour many such crystals, are missing.", "The onsets share the error of HSE06's gap. In our tests on eight chalcogenides of divalent manganese, HSE06 missed the measured gap by 0.3 eV on average, and was about 1 eV too narrow in the one oxide.", "The remaining notes are on the crystal's structure and ground state.", "Without a U, the gap in r²SCAN+rVV10 of a compound with moments on an open d shell can be several times too narrow.", "r²SCAN+rVV10 can choose the wrong magnetic order, or give one to a crystal that really has none."], "caution": "Some of these results are doubtful; see the notes after them.", "values": {"refractive_index_at_long_wavelengths": 2.41, "electronic_permittivity": 5.82, "refractive_index_at_589_nm": 2.63, "refractive_index_at_589_nm_by_polarisation": {"across c": 2.69, "along c": 2.52}, "birefringence_at_long_wavelengths": 0.094, "birefringence_at_589_nm": 0.166, "abbe_number": null, "onset_of_direct_absorption_at_1_per_μm_eV": 2.45, "onset_above_band_gap_eV": 0.39, "onset_of_direct_absorption_at_10_per_μm_eV": 3.02, "direct_absorption_at_589_nm_per_μm": 0.12, "efficiency_of_an_ideal_solar_cell_0.5_μm_thick_by_direct_absorption_percent": 13.4}, "structure": {"origin_choice": 2, "cell": {"a": 4.663, "c": 9.001}, "sites": [["Ba", "2c", 0.25, 0.25, 0.3037], ["Mn", "2c", 0.25, 0.25, 0.9074], ["S", "2a", 0.75, 0.25, 0], ["S", "2c", 0.25, 0.25, 0.6468]], "relaxed_in": "r²SCAN+rVV10", "starting_structure": "a calculated one from the Alexandria database"}, "ground_state": {"method": "r²SCAN+rVV10", "program": "dft", "energy_above_hull_meV_per_atom": 37, "magnetic_order": "antiferromagnetic"}, "notes_on_the_results": {"notes": ["Every transition is moved up by 0.78 eV, which makes the least direct gap 2.06 eV, as in HSE06. That is also its band gap.", "The transition across r²SCAN+rVV10's least direct gap is weak: its Kane energy 2|p|²/m is 0.13 eV, as a mean over polarisations (0.00 across c and 0.39 along c). That is summed over the 2 transitions within about 0.03 eV of the lowest. The first transition at that point whose mean Kane energy is 1 eV or more lies 0.98 eV higher.", "Direct absorption that is under 1 per μm, but can still matter in a thick piece, begins at the least direct gap of 2.06 eV.", "The polarisations' onsets lie close together: their spread, from where one reaches 1 per μm to where all do, is 0.07 eV.", "Up to 9 eV, the mean ε₂, smoothed by 0.1 eV, has peaks of 5.7 at 4.5 eV, 6.5 at 5.8 eV and 6.3 at 7.0 eV.", "Light of 589 nm lies above the direct gap, so the index there is the real part of a complex one, which we haven't tested and which can change fast with the wavelength. The mean index rises by 0.3171 from 656 to 486 nm, for an Abbe number of 5.2, which doesn't count, since the crystal absorbs at or near those wavelengths.", "Sunlight (AM1.5G) offers 13.3 mA/cm² above the band gap of 2.06 eV, of which a film 500 nm thick on a mirror, with no reflection at its front, absorbs 8.4. With only the radiative loss of a perfect absorber with that gap, a film's efficiency would be 13.4%.", "The order of its spins splits polarisations that the given structure makes alike, so the spread of the onsets is unsure, and the birefringence may owe something to that order.", "The remaining notes are on the crystal's structure and ground state.", "The crystal lies 37 meV per atom above another structure of this formula, one from the Materials Project in space group Pnma."]}, "run_times": {"this_property": ["HSE06 single point with band energies (16 atoms, 24 k-points, bands at 2 k-points, spin-polarised): 35 s on 16 vCPUs (AMD EPYC).", "r²SCAN+rVV10 single point with independent-particle optics (16 atoms, 96 k-points, 48-point k-mesh for the optics, 186 bands, k·p interpolation between the k-points, spin-polarised): 56 s on 16 vCPUs (AMD EPYC).", "r²SCAN+rVV10 single point with independent-particle optics (16 atoms, 96 k-points, 1 k-point for the optics, 64 empty bands, spin-polarised): 26 s on 16 vCPUs (AMD EPYC).", "Together these used 31 vCPU-minutes."]}}